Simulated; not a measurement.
{"formula": "CsGdSiS4", "space_group": "P2_12_12_1", "property": "electric field gradients and quadrupole couplings", "method": {"name": "r²SCAN+rVV10", "program": "dft", "known_error": "In our tests on 74 crystals, none a known magnet or with a U, 83 quadrupole couplings lay typically 10% from the measured ones, but small ones can be far off, and in four salts with nearly degenerate d orbitals Fe's Mössbauer splittings were mostly 1.6 to 3 times too large."}, "notes": ["The gradients are for atoms at rest. Vzz is the tensor's principal value of largest size. A coupling is the size of eQVzz/h, for the isotope's tabulated quadrupole moment Q (Stone, IAEA, INDC(NDS)-0833, 2021). A site's number counts its element's sites in the structure's order.", "Spin–orbit coupling is left out, which can move the gradients at and beside Gd. In our tests it moved some heavy elements' by next to nothing, and Bi's in Bi₂Se₃ by over half.", "The gradient at Gd is less sure than the known error says: in our tests on three metals, Gd's was 0.4 to 1.6 times the measured one.", "The gradients are those of the magnetic state, whose order, uneven filling of the orbitals or slight distortion can give a site a gradient or an asymmetry that the structure's symmetry forbids. Where it makes a site's atoms differ, the largest is given. An NQR line leaves out the hyperfine field of that order, which would split it.", "The remaining notes are on the crystal's structure and ground state.", "The gap in r²SCAN+rVV10 is typically 20 to 30% too narrow, by our tests.", "r²SCAN+rVV10 can choose the wrong magnetic order, or give one to a crystal that really has none."], "caution": "Some of these results are doubtful; see the notes after them.", "values": {"sites": {"Cs": {"Vzz_1e21_V_per_m2": 6.78, "asymmetry": 0.29, "isotope": "133Cs", "quadrupole_coupling_size_MHz": 0.563, "highest_NQR_line_MHz": 0.12}, "Gd": {"Vzz_1e21_V_per_m2": -7.65, "asymmetry": 0.81, "isotope": "155Gd", "quadrupole_coupling_size_MHz": 235, "highest_NQR_line_MHz": 130}, "Si": {"Vzz_1e21_V_per_m2": -1.15, "asymmetry": 0.49}, "S1": {"Vzz_1e21_V_per_m2": 10.0, "asymmetry": 0.4, "Vzz_axis": "towards a neighbouring Si", "isotope": "33S", "quadrupole_coupling_size_MHz": 16.9, "highest_NQR_line_MHz": 8.65}, "S2": {"Vzz_1e21_V_per_m2": 8.39, "asymmetry": 0.23, "Vzz_axis": "towards a neighbouring Si", "isotope": "33S", "quadrupole_coupling_size_MHz": 14.1, "highest_NQR_line_MHz": 7.1}, "S3": {"Vzz_1e21_V_per_m2": 8.9, "asymmetry": 0.07, "Vzz_axis": "towards a neighbouring Si", "isotope": "33S", "quadrupole_coupling_size_MHz": 14.9, "highest_NQR_line_MHz": 7.47}, "S4": {"Vzz_1e21_V_per_m2": 8.42, "asymmetry": 0.33, "Vzz_axis": "towards a neighbouring Si", "isotope": "33S", "quadrupole_coupling_size_MHz": 14.1, "highest_NQR_line_MHz": 7.19}}}, "structure": {"cell": {"a": 6.348, "b": 6.689, "c": 17.59}, "sites": [["Cs", "4a", -0.0025, 0.01, 0.032], ["Gd", "4a", 0.2076, 0.5178, 0.7279], ["Si", "4a", 0.2106, 0.0193, 0.3343], ["S", "4a", 0.0531, 0.515, 0.0939], ["S", "4a", 0.0682, 0.748, 0.8553], ["S", "4a", 0.1052, 0.2457, 0.8465], ["S", "4a", 0.1134, 0.0696, 0.2205]], "relaxed_in": "r²SCAN+rVV10", "starting_structure": "a measured one from the Crystallography Open Database"}, "ground_state": {"method": "r²SCAN+rVV10", "program": "dft", "energy_above_hull_meV_per_atom": 0, "magnetic_order": "antiferromagnetic", "kind_of_order_is_decided_in_this_method": false}, "notes_on_the_results": {"notes": ["By Löwdin's projections, S1's p orbital along the axis of Vzz holds 1.36 electrons, and the two across it 1.67 each on average; S3's p orbital along the axis of Vzz holds 1.38 electrons, and the two across it 1.65 each on average; S4's p orbital along the axis of Vzz holds 1.38 electrons, and the two across it 1.66 each on average. These counts move charge from anions to cations, so they compare only between sites with like neighbours, and to about 0.03 electron. In our tests such counts followed large changes of a gradient, but not always those of about 10%.", "Where the asymmetry is near 1, Vzz's sign and axis say little.", "The remaining notes are on the crystal's structure and ground state.", "Learned potentials relaxed some other structures of this formula and put them higher, and DFT didn't calculate them, so one may still be lower.", "The magnetic order is undecided, since the lowest states are too close to rank with confidence.", "The gap depends on the order: in r²SCAN+rVV10 and on the same k-points, another state, with a net moment of 3.5 μB per formula unit, has a gap that is 0.07 eV narrower."]}, "run_times": {"this_property": ["r²SCAN+rVV10 single point with electric field gradients (28 atoms, 60 k-points, spin-polarised): 2.1 min on 16 vCPUs (AMD EPYC).", "r²SCAN+rVV10 single point (28 atoms, 60 k-points, spin-polarised): 2.5 min on 16 vCPUs (AMD EPYC).", "Together these used 73 vCPU-minutes."]}}